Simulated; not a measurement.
{"property": "capture of carriers at a defect's level", "host": "α-quartz SiO₂", "formula": "SiO2", "space_group": "P3_221", "defect": "Zr on a site of Si next to an interstitial H", "symbol": "Zr_Si–H_i", "level": "(0/-1)", "method": "Every value is calculated by DFT, and not measured, in our plane-wave PAW DFT code. Each is under its method's name: the screened hybrid HSE06; DD-r²SCAN, which is r²SCAN with a share of 1/ε∞ = 0.417 of unscreened exact exchange; the middle-range hybrid HISS; or plain r²SCAN, whose gap is too narrow. The cell has 144 sites, on r²SCAN's lattice, with one mean-value k-point and smooth cutoffs centred on 510 eV (HSE06 and HISS) and 540 eV (DD-r²SCAN and r²SCAN). Each charge's start came from a search of many sites, shapes and spins in r²SCAN and HSE06, on an earlier build. HSE06 relaxed those starts. To find two states that a downhill path joins, one charge's structure is then given the other charge and relaxed. Each method relaxed both states at those spins, and followed each along the line through the minima, with closed shells kept unpolarised. Lower electronic states were searched for at both minima's structures, and not at the other points. The points take a looser SCF tolerance than the default, which moved a test's energy by under 0.2 meV. Where the carrier leaves its orbital on the defect, the difference of the two curves is extended as a straight line. Levels have Kumagai and Oba's correction (Phys. Rev. B 89, 195205), and count from that method's own band edges. The ions beyond the cell are added, as a second vibration that a point charge displaces, to the relaxation energies, Huang–Rhys factors, light, barriers and cross-sections. Cross-sections follow Alkauskas, Yan and Van de Walle (Phys. Rev. B 90, 075202), on each method's anharmonic curves. All take HSE06's electron–phonon coupling with the bands within 26 meV of the edge, uncorrected for the cell's charge, and a point charge's Sommerfeld factor at HSE06's harmonic mean mass. That analysis is by our own code. There is no spin–orbit coupling, dispersion term, vibrational entropy or narrowing of the gap by vibrations.", "lab_check": {"result": "This kind missed most of the marks that were set before it was compared with measurements. Only its levels passed. The figures are HSE06's, mostly for Si, Ge and GaN, and no gate oxide or silicon nitride was checked.", "levels": "Passed in HSE06 and DD-r²SCAN, and missed in the other two. 55 of 57 were found, and missed by 0.13 eV on average (10% of the gap), and by up to 0.67. DD-r²SCAN's missed by 0.13, HISS's by 0.18 and r²SCAN's by 0.28. Differences within a host missed by 0.14 eV, which is 90% of their mean size, though those over 0.2 eV had the right sign in 93% of pairs. The only three in oxides (Ga₂O₃ and ZnO) were all about 0.4 eV too shallow (34 to 71% of their depth). HSE06's gaps of GaN and AlN are 8% too narrow, and the other hybrids' 5 to 16% too wide. Oxides' gaps may be further off.", "relaxation_energies": "Missed. 20 were too large by 0.17 eV on average (53% of the measured mean), as an offset and not a factor, and the other hybrids' were larger still. In GaN about 0.07 eV of that comes from how the measured ones are defined. Changes within a host were good to 28%, and those over 0.1 eV had the right sign in 96% of pairs. Ten phonon energies were 37% too low, largely as they leave out the ions beyond the cell.", "light": "Missed. All 16 energies were too low, by 0.45 eV on average (17%; DD-r²SCAN's missed by 12% and HISS's by 11%) and by up to 1.3 in ZnO, though changes over 0.2 eV within a host all had the right sign. Ten widths in GaN were within 11% on average, but their order was unreliable.", "cross_sections": "Missed badly. 30 of 44 got a value. The 16 that release under three times their relaxation energy were off by a median factor of 10, and by up to 10⁵. The other 14 were off by a median factor of about 6,000, and by up to 10¹⁰ or more, nearly all too low, as were all 7 at attractive centres.", "barriers": "Missed. The cross-sections' own had a value for only 11, which missed by 0.02 eV on average, or as much as their size. Of the 16 classical barriers on the curves, 8 were under 0.1 eV, and the rest were 0.12 to 2.3 eV. So a high barrier or a small cross-section here doesn't show that the real capture is slow."}, "known_error": "A random sample, of 69 levels of 25 defects, was repeated in HSE06 in a cell about twice as large, at one k-point. In gaps over 2 eV the levels moved by 0.3% of the gap on average, the relaxation energies by 1.5% of their mean and the barriers by 5% of theirs. In narrower gaps those were 1.3%, 7% and 27%, the last mostly in a few cases. Cross-sections typically moved under twofold, but at worst by over 10⁵ (in Ge). By the later, fuller set of those repeats, about one in nine distances between the minima, and one in seven Huang–Rhys factors, moved by 10% or more. Searching 26 crossings in all coordinates changed their barriers by about 20% of their mean, and lowered 5 by over 0.1 eV. In a small cell, VASP's HSE06 repeated 172 sums of the two relaxation energies to 0.3% of their mean in the wider gaps, and to 0.5% in the narrower. In one more it ended in another electronic state, and was 55% higher. A barrier that rests on an extended curve is rough. Searching 61 defects again, with three times the random moves, found a lower state at 7 of their 183 stable charges (4%).", "definitions": "Q is the mass-weighted distance along the straight line from the higher charge's minimum (x = 0) to the lower's (x = 1). A charge's relaxation energy is its energy at the other's structure above its own minimum. Its phonon energy is from the cell's curvature along Q about that minimum, and its Huang–Rhys factor counts the phonons in its relaxation. A barrier on the curves is the least classical energy at which the two states meet, with the carrier at its band's edge. Tunnelling or a crossing off the line can make a real activation energy far lower, and a repulsive centre's field adds to it. Marcus's is (released − λ)²/4λ, for the mean relaxation energy λ, where the two are within twofold. A capture is inverted if it releases more than the final charge's relaxation energy. Light's energies are vertical ones, between the level and that band's edge. They're given where they lie in the gap and both charges keep the carrier on the defect, and don't show that it glows. A width is at half height, for a Gaussian. It takes one vibration along the line for all those in the cell, and so is narrower than they would give wherever soft and stiff ones both take part. A cross-section is for direct capture by many phonons alone, into one final structure, and is the coefficient over √(3kT/m), with the density-of-states mass. It leaves out capture through excited or hydrogen-like states, other vibrations, Auger capture and light, so a real one can be far larger. The carrier is taken to be in its band, though many oxides trap holes by themselves. A host's atom between the sites, with an empty site beside it, has sometimes just swung aside by about 1 Å, with its bonds whole. A small v is a vacancy.", "notes_with_values_in_HSE06_unless_they_name_another_method": ["Some of these results are doubtful; see the notes after them."], "band_gap_eV": {"HSE06": 7.82, "DD-r²SCAN": 10.58, "HISS": 8.97, "r²SCAN": 6.61}, "level_above_valence_band_eV": {"HSE06": 3.95, "DD-r²SCAN": 5.82, "HISS": 4.74, "r²SCAN": 3.14}, "distance_between_the_minima_u½Å": {"HSE06": 4.23, "DD-r²SCAN": 4.38, "HISS": 4.36, "r²SCAN": 3.93}, "longest_move_of_an_atom_Å": {"HSE06": 1.05, "DD-r²SCAN": 1.03, "HISS": 1.06, "r²SCAN": 0.94}, "part_of_each_relaxation_energy_from_ions_beyond_the_cell_eV": 0.33, "states": [{"charge": 0, "net_spin_μB": 1, "structure_in_HSE06": "One Zr lies on a 4-fold site of Si, with 4 O at 1.92 to 1.94 Å. One H lies between the sites, with 6 O at 2.24 to 2.55 Å and 2 Si at 2.53 to 2.56 Å. Those two atoms are 2.95 Å apart.", "relaxation_energy_eV": {"HSE06": 2.11, "DD-r²SCAN": 2.34, "HISS": 2.38, "r²SCAN": 1.93}, "phonon_energy_meV": {"HSE06": 31, "DD-r²SCAN": 30, "HISS": 31, "r²SCAN": 30}, "Huang_Rhys_factor": {"HSE06": 61.0, "DD-r²SCAN": 70.0, "HISS": 68.0, "r²SCAN": 56.0}}, {"charge": -1, "net_spin_μB": 0, "structure_in_HSE06": "One Zr lies on a 4-fold site of Si, with 1 H at 1.92 Å and 4 O at 1.95 to 1.99 Å. One H lies between the sites, with 1 Si at 1.75 Å and 1 Zr at 1.92 Å. Those two atoms are 1.92 Å apart.", "relaxation_energy_eV": {"HSE06": 3.13, "DD-r²SCAN": 3.24, "HISS": 3.28, "r²SCAN": 2.84}, "phonon_energy_meV": {"HSE06": 60, "DD-r²SCAN": 60, "HISS": 60, "r²SCAN": 56}, "Huang_Rhys_factor": {"HSE06": 50.0, "DD-r²SCAN": 51.0, "HISS": 52.0, "r²SCAN": 47.0}}], "electron_capture": {"reaction": "Zr_Si–H_i(0) + e⁻ → Zr_Si–H_i(-1)", "centre": "neutral", "energy_released_eV": {"HSE06": 3.87, "DD-r²SCAN": 4.76, "HISS": 4.23, "r²SCAN": 3.46}, "barrier_on_the_curves_eV": {"r²SCAN": 0.09}, "Marcus's_barrier_eV": {"HSE06": 0.15, "DD-r²SCAN": 0.35, "HISS": 0.17, "r²SCAN": 0.12}, "emitted_light_eV": {"HSE06": 0.74, "DD-r²SCAN": 1.51, "HISS": 0.95, "r²SCAN": 0.62}, "its_width_at_0_K_eV": {"DD-r²SCAN": 0.62, "HISS": 0.62}, "absorbed_light_that_frees_the_carrier_eV": {"HSE06": 5.98, "DD-r²SCAN": 7.1, "HISS": 6.61, "r²SCAN": 5.39}, "doubts_on_the_cross_section": "With the coupling at Zr_Si–H_i(0) instead, HSE06 gives 9.7e-16 cm².", "direct_multiphonon_cross_section_at_300_K_cm²": {"HSE06": 1.7e-14, "DD-r²SCAN": 1e-17, "HISS": 3.3e-15, "r²SCAN": 4.4e-14}, "its_range_among_the_hybrids_in_decades": 3.2, "in_HSE06": {"coupling_eV_per_u½Å": 0.12, "coupling_taken_at": "Zr_Si–H_i(-1)", "Sommerfeld_factor_at_300_K": 1.0, "coefficient_at_300_K_cm³_per_s": 2.9e-07, "cross_section_cm²": {"150 K": 1.7e-14, "450 K": 2e-14}, "its_activation_energy_near_300_K_eV": 0.01}}, "hole_capture": {"reaction": "Zr_Si–H_i(-1) + h⁺ → Zr_Si–H_i(0)", "centre": "attractive", "energy_released_eV": {"HSE06": 3.95, "DD-r²SCAN": 5.82, "HISS": 4.74, "r²SCAN": 3.14}, "barrier_on_the_curves_eV": {"DD-r²SCAN": "not found, as too few points count"}, "Marcus's_barrier_eV": {"HSE06": 0.17, "DD-r²SCAN": 0.82, "HISS": 0.32, "r²SCAN": 0.06}, "emitted_light_eV": {"HSE06": 1.84, "DD-r²SCAN": 3.48, "HISS": 2.36, "r²SCAN": 1.22}, "its_width_at_0_K_eV": {"HSE06": 0.66, "DD-r²SCAN": 0.72, "HISS": 0.71, "r²SCAN": 0.63}, "absorbed_light_that_frees_the_carrier_eV": {"HSE06": 7.08, "DD-r²SCAN": 9.07, "HISS": 8.02, "r²SCAN": 5.99}, "doubts_on_the_cross_section": "With the coupling at Zr_Si–H_i(-1) instead, HSE06 gives 1.5e-19 cm². An attractive centre often captures much faster through its hydrogen-like states.", "direct_multiphonon_cross_section_at_300_K_cm²": {"HSE06": 5.3e-18, "HISS": 1.4e-20, "r²SCAN": 3.6e-15}, "its_range_among_the_hybrids_in_decades": 2.6, "in_HSE06": {"coupling_eV_per_u½Å": 0.036, "coupling_taken_at": "Zr_Si–H_i(0)", "Sommerfeld_factor_at_300_K": 63.0, "coefficient_at_300_K_cm³_per_s": 3e-11, "cross_section_cm²": {"150 K": 6.9e-18, "450 K": 7.7e-18}, "its_activation_energy_near_300_K_eV": 0.01}}, "agreement_between_methods": {"the_level_lies": {"in the gap's upper half": "HSE06, DD-r²SCAN and HISS", "in the gap's lower half": "r²SCAN"}, "the_lower_barrier_on_the_curves_is": {"the electron's": "HSE06, HISS and r²SCAN"}, "the_electron's_capture_is": {"inverted": "HSE06, DD-r²SCAN, HISS and r²SCAN"}, "the_hole's_capture_is": {"inverted": "HSE06, DD-r²SCAN, HISS and r²SCAN"}, "range_of_λ_among_the_hybrids_as_percent_of_its_mean": 8}, "atoms_in_HSE06": {"orbital_that_takes_the_carrier": "By Löwdin's projections at x = 0.44 and one k-point, which can make like atoms differ, it has 60% on H1 (mostly s), 10% on Zr1 (mostly d), 6% on O3 (mostly p) and 6% on O4 (mostly p), and 0% on the half of the atoms that is furthest from the defect.", "bonds_and_near_distances_that_change_most_Å_from_0_to_-1": ["Zr1–H1 2.952 → 1.923", "Si1–H1 2.528 → 1.750", "Si1–O7 1.603 → 1.671", "O3–Zr1 1.932 → 1.994", "O4–Zr1 1.935 → 1.985", "O2–Zr1 1.929 → 1.977"], "columns": "atom | place at x = 0, in Å from the defect's middle | move to x = 1, in Å | moments at x = 0 and 1, in μB | Bader charges likewise", "nearest_atoms": ["Zr1 | 0.19 1.41 -0.40 | 0.09 -0.12 0.14 | 0.02 0.00 | 2.71 2.63", "H1 | -0.19 -1.41 0.40 | 0.47 0.93 0.11 | 0.62 0.00 | 0.01 -0.62", "O1 | -0.85 2.82 0.38 | 0.01 -0.12 0.10 | 0.00 0.00 | -1.50 -1.52", "O2 | 1.36 2.08 -1.78 | 0.01 -0.07 0.04 | 0.00 0.00 | -1.50 -1.53", "O3 | -1.00 0.12 -1.21 | -0.05 0.17 -0.15 | 0.05 0.00 | -1.50 -1.53", "O4 | 1.39 0.75 0.97 | 0.39 0.33 0.06 | 0.02 0.00 | -1.50 -1.50", "O5 | 2.03 -1.71 0.32 | 0.03 0.05 -0.11 | 0.04 0.00 | -1.68 -1.68", "Si1 | 1.93 -0.64 1.53 | -0.13 0.13 -0.17 | 0.04 0.00 | 3.34 3.31", "O6 | 0.92 -1.17 2.68 | 0.00 0.13 -0.02 | 0.02 0.00 | -1.68 -1.68", "O7 | 3.41 -0.43 2.13 | -0.07 -0.14 -0.09 | 0.00 0.00 | -1.68 -1.68"]}, "curves_in_HSE06": {"columns": "x | Q in u½Å | the cell's energy in eV above its own minimum, of Zr_Si–H_i(0) | of Zr_Si–H_i(-1). Brackets mark a point that the curve leaves out, as one charge's electrons are changing their state there or before it, and a dash one that wasn't obtained.", "points": ["-0.93 | -3.93 | 2.631 | (6.793)", "-0.71 | -3.02 | 1.427 | 5.296", "-0.50 | -2.11 | 0.635 | 4.251", "-0.28 | -1.18 | 0.181 | 3.531", "0.00 | 0.00 | 0.000 | 2.800", "0.11 | 0.47 | 0.023 | 2.491", "0.22 | 0.94 | 0.086 | 2.153", "0.33 | 1.41 | 0.183 | 1.784", "0.44 | 1.88 | 0.315 | 1.393", "0.56 | 2.35 | 0.484 | 0.998", "0.67 | 2.82 | 0.703 | 0.625", "0.78 | 3.29 | 0.982 | 0.308", "0.89 | 3.76 | 1.336 | 0.085", "1.00 | 4.23 | 1.779 | 0.000", "1.15 | 4.85 | 2.526 | 0.181", "1.26 | 5.34 | 3.275 | 0.629", "1.38 | 5.83 | (4.212) | 1.427", "1.50 | 6.32 | – | 2.627"]}, "host_crystal": {"primitive_cell_Å": ["4.9192 0.0000 0.0000", "-2.4596 4.2602 0.0000", "0.0000 0.0000 5.4160"], "supercell_matrix": [[-2, 1, 0], [-2, -3, 0], [2, 1, 2]], "nearest_image_Å": 13, "means_over_directions_in_r²SCAN": {"optical_permittivity": 2.4, "static_permittivity": 4.5, "mean_longitudinal_optical_phonon_meV": 124}, "masses_of_one_band_and_valley_in_HSE06": {"electron": {"density_of_states": 0.49, "harmonic_mean": 0.49}, "hole": {"density_of_states": 4.2, "harmonic_mean": 3.0}}}, "notes_on_the_results": {"notes_with_values_in_HSE06_unless_they_name_another_method": ["This Zr_Si–H_i(0) lies 0.27 eV above the lowest that was found at that charge, and so is metastable. The level between the two charges' lowest states is at 4.23 eV from the valence band's edge.", "Zr_Si–H_i(0) is never the lowest charge (a negative U), by at least 0.69 eV: +1 and -1 are equal at 4.92 eV from the valence band's edge.", "In HSE06 and HISS the carrier moves to other atoms on the way to the valence band, and the curves follow it. Its first orbital might give a lower barrier.", "In HSE06, DD-r²SCAN, HISS and r²SCAN an atom moves by over 0.6 Å, so one straight vibration describes the change only roughly.", "A level that involves a strongly relaxed state can depend on the cell. "]}, "run_times": ["HSE06 relaxation and search for lower electronic states in our DFT code, 4 runs (145 atoms): 17 to 29 s each on one H100.", "HSE06 in our DFT code: both charges' relaxations, the points of both curves, and the searches for lower electronic states (145 atoms): 142 s on one H100.", "HSE06 relaxation of the perfect supercell, and band edges in the primitive cell, in our DFT code (144 atoms): 15 s on one H200.", "HSE06 electron–phonon couplings with the band edges in our DFT code (145 atoms): 134 s on one H100.", "DD-r²SCAN in our DFT code: both charges' relaxations, the points of both curves, and the searches for lower electronic states (145 atoms): 211 s on one H100.", "DD-r²SCAN relaxation of the perfect supercell, and band edges in the primitive cell, in our DFT code (144 atoms): 14 s on one H200.", "HISS in our DFT code: both charges' relaxations, the points of both curves, and the searches for lower electronic states (145 atoms): 202 s on one H100.", "HISS relaxation of the perfect supercell, and band edges in the primitive cell, in our DFT code (144 atoms): 24 s on one H200.", "r²SCAN in our DFT code: both charges' relaxations, the points of both curves, and the searches for lower electronic states (145 atoms): 1,272 s on 32 vCPUs (Intel Xeon).", "r²SCAN relaxation of the perfect supercell, and band edges in the primitive cell, in our DFT code (144 atoms): 10 s on 32 vCPUs (AMD EPYC)."]}